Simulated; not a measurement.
{"formula": "BaAuScSe2S", "space_group": "Cmcm", "property": "elastic stiffness", "method": {"name": "r²SCAN, from the stresses under small strains with the atoms relaxed, at 0 K", "program": "dft", "known_error": "In our tests of r²SCAN on semiconductors and insulators without moments, the bulk modulus was typically 6% from the measured one (167 crystals), and the shear modulus 4%, mostly too high (57)."}, "notes": ["The values leave out spin–orbit coupling.", "The remaining notes are on the crystal's structure and ground state.", "The gap in r²SCAN is typically 20 to 30% too narrow, by our tests."], "caution": "Some of these results are doubtful; see the notes after them.", "values": {"bulk_modulus_GPa": null, "shear_modulus_GPa": null, "young_modulus_GPa": null, "poisson_ratio": null, "elastically_stable": null, "elastic_constants_GPa": null, "density_g_per_cm3": 6.48}, "structure": {"cell": {"a": 4.093, "b": 13.878, "c": 10.278}, "sites": [["Ba", "4c", 0, 0.2558, 0.25], ["Au", "4c", 0, 0.5351, 0.25], ["Sc", "4a", 0, 0, 0], ["Se", "8f", 0, 0.3662, 0.5404], ["S", "4c", 0, 0.9291, 0.25]], "relaxed_in": "r²SCAN", "starting_structure": "a calculated one from the Open Quantum Materials Database"}, "ground_state": {"method": "r²SCAN", "program": "dft", "energy_above_hull_meV_per_atom": 93, "magnetic_order": "none"}, "notes_on_the_results": {"notes": ["A strain of about 1% moves atoms by up to 0.40 Å, too far for the stresses to be taken as linear in it, so there are no reliable elastic constants. The crystal is very soft along that motion, or unstable. Atoms of the site Au move furthest, one of them roughly along a, under the strain ε₃ = +1%, ε₆ = −1.5% (x along a and y in the plane of a and b).", "A linear fit to the stresses all the same gives, in GPa, C₁₁ = 111, C₁₂ = 38.0, C₁₃ = 30.7, C₂₂ = 88.6, C₂₃ = 37.9, C₃₃ = 110, C₄₄ = 25.9, C₅₅ = 24.5, C₆₆ = 9.1 (atoms relaxed under strains of about 1%, x along a and y in the plane of a and b). Hill's mean of those gives a bulk modulus of 57.9 GPa and a shear modulus of 22.7 GPa. These numbers may be far off, and don't count as results."]}, "run_times": {"this_property": ["r²SCAN relaxation in a fixed cell for the elastic constants, 6 runs (12 atoms, 80 k-points): from 16 s to 38 s (both of those: 5 steps) on 16 vCPUs, summing to 2.5 min."]}}